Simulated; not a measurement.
{"formula": "AgVO3", "space_group": "Cm", "property": "spontaneous polarisation and its reversal", "method": {"name": "r²SCAN, by the Berry phase along a path from a relaxed non-polar structure, at 0 K", "program": "The DFT code, with our own scripts for that structure, the path, the branch and the barrier", "known_error": "In our tests on 22 ferroelectric phases, the polarisation at 0 K was typically 28% from the one measured at finite temperature and usually too high, by half or more in all five with barriers under 5 meV per atom. At worst it was 6.6 times the measured one in SrBi₂Ta₂O₉ and 3.5 times in Sn₂P₂S₆, or 1.9 and 2.3 times other published values, which we took up only after seeing those misses. No measurement tests the barrier or the field."}, "notes": ["The polarisation is the change from the reference, a non-polar structure halfway to the reversed crystal, on the one branch that the Berry phase follows over 6 points of a path from there to the crystal, which are interpolated and not relaxed. It is the charge that this route carries, and one that moves other atoms, or turns whole molecules, can give another size or the opposite sign.", "The components add as vectors along the cell's oblique axes, and so aren't projections.", "The reference was relaxed with its symmetry held, and is given with its own axes, origin and order of sites.", "The ideal field comes from the path's steepest slope of the energy against the polarisation, with the whole crystal turning over at once. Real crystals switch at far lower fields, by moving the walls between domains, if they don't break down first.", "The remaining notes are on the crystal's structure and ground state.", "r²SCAN puts Cu's and Ag's filled d levels too high, so such a compound's gap is typically 0.8 to 1.5 eV too narrow, and can close."], "caution": "Some of these results are doubtful; see the notes after them.", "values": {"spontaneous_polarisation_μC_per_cm2": 4.1, "switching_barrier_upper_bound_meV_per_atom": 2.0, "polar_well_depth_upper_bound_meV_per_atom": 1.6, "ideal_switching_field_upper_bound_MV_per_cm": 17.2, "its_components_along_the_axes_μC_per_cm2": {"a": 0.1, "c": 4.2}, "quanta_between_branches_μC_per_cm2": {"a": 116, "c": 51.5}, "shifts_along_the_polarisation_Å": {"Ag1": -0.02, "Ag2": 0.03, "Ag3": 0.35, "Ag4": 0.03, "V1": -0.01, "V2": 0.0, "V3": 0.02, "V4": 0.02, "O1": 0.0, "O2": 0.0, "O3": -0.05, "O4": -0.01, "O5": -0.01, "O6": 0.02, "O7": 0.02, "O8": 0.03, "O9": -0.02, "O10": 0.02, "O11": -0.01, "O12": 0.03}, "reference_band_gap_eV": 1.59, "reference_energy_above_the_crystal_meV_per_atom": 1.6, "reference_structure": {"space_group": "P-1", "cell": {"a": 3.546, "b": 7.963, "c": 9.202, "alpha": 103.69, "beta": 98.54, "gamma": 94.25}, "sites": [["Ag", "1a", 0, 0, 0], ["Ag", "1h", 0.5, 0.5, 0.5], ["Ag", "2i", 0.0188, 0.862, 0.598], ["V", "2i", 0.2072, 0.5667, 0.8597], ["V", "2i", 0.3878, 0.7731, 0.243], ["O", "2i", 0.1394, 0.5997, 0.6872], ["O", "2i", 0.1403, 0.2885, 0.8021], ["O", "2i", 0.2903, 0.7658, 0.978], ["O", "2i", 0.2958, 0.5011, 0.1191], ["O", "2i", 0.416, 0.9879, 0.2575], ["O", "2i", 0.4543, 0.7624, 0.4261]]}}, "structure": {"cell": {"a": 18.106, "b": 3.553, "c": 8.012, "beta": 104.64}, "sites": [["Ag", "2a", 0, 0, 0], ["Ag", "2a", 0.0988, 0, 0.7311], ["Ag", "2a", 0.2973, 0, 0.9079], ["Ag", "2a", 0.5508, 0, 0.3697], ["V", "2a", 0.2294, 0, 0.4303], ["V", "2a", 0.4205, 0, 0.6383], ["V", "2a", 0.6772, 0, 0.0944], ["V", "2a", 0.8719, 0, 0.3021], ["O", "2a", 0.1428, 0, 0.4645], ["O", "2a", 0.2005, 0, 0.1529], ["O", "2a", 0.2894, 0, 0.6247], ["O", "2a", 0.3601, 0, 0.3651], ["O", "2a", 0.4279, 0, 0.8517], ["O", "2a", 0.5129, 0, 0.6302], ["O", "2a", 0.5852, 0, 0.104], ["O", "2a", 0.6712, 0, 0.8814], ["O", "2a", 0.7389, 0, 0.3607], ["O", "2a", 0.8126, 0, 0.1024], ["O", "2a", 0.8989, 0, 0.575], ["O", "2a", 0.9587, 0, 0.27]], "relaxed_in": "r²SCAN", "starting_structure": "a calculated one from the Materials Project"}, "ground_state": {"method": "r²SCAN", "program": "dft", "energy_above_hull_meV_per_atom": 0, "magnetic_order": "none"}, "notes_on_the_results": {"notes": ["The shifts of the crystal's sites run from the reference to the crystal, and are measured from the mean of the O atoms. The largest shift in any direction is 0.96 Å, of Ag.", "The path has a hump, 57% of the way from the crystal to the reference. It may be far smaller or absent on a better path, and another route could be easier. Without the hump, the barrier would be the reference's own height.", "The path has a gap at every point that was calculated.", "The search went on to far references, which take a large shear, or a shift of over 1.2 Å for some atom or 0.56 Å as a root mean square, but any that DFT was given couldn't be relaxed, or changed too far as it relaxed."]}, "run_times": {"this_property": ["r²SCAN relaxation, 4 runs (20 atoms): from 15 s (72 k-points, 4 steps) to 59 s (48 k-points, 35 steps) on 16 vCPUs (AMD EPYC), summing to 1.8 min.", "r²SCAN single point, 2 runs (20 atoms): 12 s (176 k-points) and 27 s (336 k-points) on 16 vCPUs (AMD EPYC).", "r²SCAN single point with band energies, 2 runs (20 atoms, 48 k-points): 7 s (bands at 17 k-points) and 12 s (bands at 152 k-points) on 16 vCPUs (AMD EPYC).", "r²SCAN single point with Berry-phase polarisation, 6 runs (20 atoms, 196 k-points): 51 s to 1.7 min each on 16 vCPUs (AMD EPYC), summing to 8.3 min.", "Together these used 3.0 vCPU-hours."]}}